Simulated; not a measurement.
{"property": "adsorption energy", "adsorbate": "CH4", "adsorbate_name": "methane", "adsorbate_formula": "CH4", "surface": "graphite(0001)", "series": ["Adsorption of the hydrides of C, N, O and F on graphite(0001), changing the element", "Adsorption of CH4 on layered materials, changing the material"], "definition": "The energy of the slab with one adsorbate, less those of the relaxed clean slab and the free adsorbate, so that a negative one means binding. It has no zero-point, thermal or spin–orbit term.", "method": "Plane-wave PAW DFT, with a dipole correction and Gaussian smearing of 0.2 eV, extrapolated to none. r²SCAN+rVV10 relaxed the slabs at a cutoff of 570 eV with a shifted 3×3 mesh. rev-vdW-DF2 and RPBE-D3 are self-consistent single points on those structures, at 510 eV. D3 is the dftd3 library's, with zero damping for RPBE. The free adsorbate is in a box, at Γ with 0.01 eV of smearing. The DFT code's cutoffs are the middle of a smooth edge, and its single points have its search for lower electronic states. The slab's runs have no spin.", "slab": "The slab was cut from the bulk crystal, with 3 sheets. The lowest 2 are held. Its cell has 150 C, and one adsorbate on one side, which is 0.77 per nm².", "search": "The learned potential PET-MAD with D3 and another learned potential proposed poses from 208 starts and 48 further moves. DFT took a few steps in 5 trials, and went on to relax 3. The search was for the whole molecule, and didn't look for its reactions, whose products may lie much lower. Starts were put in contact, so a barrier may lie between the gas and a structure here.", "known_errors": "Against 9 measured energies of hydrocarbons, N₂ and CO on graphite or graphene, r²SCAN+rVV10 passed our check. It missed them by 0.01 eV on average (3% of their mean), and changes between like cases by 0.02 eV (7%). The other methods' errors in the energies were 6% in rev-vdW-DF2 and 6% in RPBE-D3. In 76 adsorptions of molecules on silicon and, less often, its oxide and nitride, mostly weak ones, the mean differences from our values corrected to CCSD(T) were 8% (0.05 eV) for r²SCAN+rVV10, 10% for rev-vdW-DF2, 12% for ωB97M-V, 15% for RPBE-D3 and 17% for HSE06-D3. In 70 random cases, two searches that were at least as thorough as this one differed by over 0.05 eV in five (by up to 1.2 eV, or about 50%), and in a sixth only one of them found a minimum with the molecule whole. So a lower structure is missed in a few per cent or more. In 25 cases, 1.3 to 2 times the area moved the energy by 0.02 eV on average (1%), and 0.19 at most. In 27 cases on nine crystalline faces, a slab half as thick again moved it by 0.01 eV on average (1%) and 0.08 at most, but on rutile TiO₂(110) the thickness moved it by up to 0.3 eV (12%).", "adsorption_energy_eV": {"r²SCAN+rVV10": -0.15, "rev-vdW-DF2": -0.14, "RPBE-D3": -0.15}, "agreement": "The 3 functionals agree on the sign. They span 0.01 eV, or 7% of r²SCAN+rVV10's value.", "in_r²SCAN+rVV10": {"geometry": {"about": "A bond here is a distance within 0.4 Å of the sum of two covalent radii, or 0.3 Å with H.", "binding": "No atom of it is within bonding distance of the surface, and it has no ordinary hydrogen bond.", "pair_that_comes_nearest_to_a_bond_ang": {"adsorbate C to surface C": 3.33}, "height_of_its_lowest_C_over_the_outermost_C_ang": 3.31, "its_most_changed_bonds_free_and_adsorbed_ang": {"C–H": [[1.087, 1.089], [1.087, 1.088], [1.088, 1.089], [1.088, 1.089]]}, "largest_move_in_the_slab_but_for_H_ang": {"C": 0.06}, "shortest_distance_to_its_periodic_images_ang": 10.5}, "parts_of_the_energy_eV": {"straining_the_slab": 0.0, "straining_the_adsorbate": 0.0, "joining_the_two_in_those_shapes": -0.15}, "rVV10's_term_within_the_whole_eV": -0.11, "bader_charges_e": {"net_on_the_adsorbate's_atoms": 0.0}, "dipole_of_the_free_adsorbate_debye": 0.0, "work_function_clean_and_covered_eV": [4.29, 4.28], "vibrations": {"about": "Harmonic and unscaled. The slab is fixed. Modes against the surface are rough, and those under 100 cm⁻¹ aren't listed.", "free_per_cm": [3151, 3149, 3149, 3031, 1561, 1561, 1326, 1325, 1325], "adsorbed_per_cm": [3146, 3137, 3136, 3020, 1553, 1553, 1321, 1321, 1321, 141, 136], "change_of_zero_point_energy_on_adsorption_eV": 0.02}, "structure": {"about": "In Å, from the slab's nearest atom, with z along the outward normal.", "cell_ang": [[12.274, 0.0, 0.0], [-6.137, 10.629, 0.0], [0.0, 0.0, 24.0]], "adsorbate": ["C -0.06 -0.01 3.33", "H -0.04 1.01 2.96", "H 0.83 -0.53 2.98", "H -0.94 -0.52 2.94", "H -0.08 -0.02 4.41"], "nearest_atoms_of_the_slab": ["C 0.00 0.00 0.00", "C -1.23 0.71 0.01", "C 0.00 -1.42 0.01", "C 1.23 0.71 0.01", "C -2.45 0.00 0.01", "C -1.23 -2.12 0.01", "C -1.23 2.13 0.01", "C 1.23 -2.12 0.01", "C 1.23 2.13 0.01", "C -2.45 -1.42 0.02", "C 2.46 0.00 0.01", "C 0.00 2.83 0.02", "C 2.46 -1.42 0.02"]}}, "orbital_levels_from_the_vacuum_eV": {"about": "An empty level within 1.2 eV of the vacuum is left out.", "r²SCAN+rVV10": {"free_adsorbate": {"highest_filled": -9.78}}}, "runs_below": "They are those on the slab with its adsorbate, and any that ran out of memory. The references' had like inputs, and are left out with their warnings. The first steps were stopped after six on purpose, which the DFT code can call a failure.", "run_times": ["relaxations with a learned potential, and not DFT (155 atoms): 63 s on one shared H100.", "search for poses with the learned potential PET-MAD-S 1.6.0 and D3 (155 atoms): 2,011 s on 16 vCPUs (AMD EPYC).", "r²SCAN+rVV10 first steps from several poses in the DFT code, 2 runs (155 atoms): 314 to 1,535 s each on 8 vCPUs (AMD EPYC, Intel Xeon).", "r²SCAN+rVV10 relaxation, 3 runs (155 atoms): 158 to 2,248 s each on 8 vCPUs (AMD EPYC, Intel Xeon).", "r²SCAN+rVV10 forces at displaced structures, for vibrations, in the DFT code (155 atoms): 2,576 s on 8 vCPUs (Intel Xeon).", "r²SCAN+rVV10 single point, 2 runs (155 atoms): 232 to 274 s each on 8 vCPUs (AMD EPYC, Intel Xeon).", "rev-vdW-DF2 and RPBE single points (155 atoms): 154 s on 8 vCPUs (Intel Xeon)."]}